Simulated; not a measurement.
{"film": "Ru", "face": "Ru(0001)", "precursor": "Ru3(CO)12", "co_reactants": ["NH3"], "about": "A calculated cycle of thermal atomic layer deposition (ALD), in growth on one face of the film itself, so it says nothing of nucleation on another material. Its values are calculated, and use a measurement only where they say so. The precursor and the process may never have been tried, and volatility wasn't calculated. * marks an adsorbed species, (g) a gas and (s) a solid. Formulas show which atoms are joined, and no multiple bonds.", "caveat": "In rev-vdW-DF2's tests of this slab with Cl, CO and an adatom, a finer k-mesh than the energies' moved an energy of adsorption by up to 0.01 eV (0.5%), a wider cell (where the site was the same) by 0.01 eV (0.6%), and more held layers by 0.07 eV (3.3%), where the percentages are of those energies' mean size.", "series": ["Thermal ALD on Ru(0001) with NH3, in which the metal's precursor changes", "Thermal ALD on Ru(0001) from Ru3(CO)12, in which the co-reactant changes", "Thermal ALD from Ru3(CO)12 and NH3, in which the film or its face changes"], "conditions": "Ru3(CO)12 at 10 Pa for 2 s, then NH3 at 100 Pa for 10 s, each followed by 5 s in vacuum. Single Ru(CO)4 units are in equilibrium with larger molecules, which are taken to land as such units with no barrier.", "method": {"slab": "The slab was cut from the crystal at rev-vdW-DF2's lattice (a = 2.711, c = 4.276 Å), and is 6.4 Å thick, with its lowest 50% of atoms held.", "dft": "Plane-wave PAW DFT in our DFT code. Each adsorbed fragment and each step was calculated alone on a slab about 11 to 14 Å wide. Learned potentials proposed poses and paths, and rev-vdW-DF2 gave the structures and the adsorbates' harmonic vibrations. r²SCAN+rVV10, optB88-vdW and RPBE are single points on those. optB88-vdW is close kin to rev-vdW-DF2, so their agreement shows little. RPBE has no dispersion, and can leave a molecule unbound on those structures, which acts as a false barrier to its landing, so its kinetics means little for bulky precursors.", "network": "The steps were listed by rule: the loss of each ligand, the scissions of small fragments, chosen transfers of H and of ligands, and the ways to volatile products. A step outside that list may be faster. A metal complex or silane that any of our cycles doses is taken only in the pose in which it lands, even where a step makes it on the face. Some have a form that is lower by 0.2 to about 2 eV, so such a step can be far too slow. No step here joins C* to C2*, which can matter. ", "rates": "Harmonic transition-state theory, on the adsorbates' own modes less a saddle's lowest, with those under 50 cm⁻¹ raised to that, and ideal gases with their full entropy. There's no tunnelling, and equivalent paths count once. Diffusion and a molecule's landing in its adsorbed state are assumed to have no barrier. An atom joins or leaves a solid, with no barrier, as a bare adatom. On a flat face a lone one usually lies well above the solid, so the last ligand may leave more easily at a real step or island. A metal atom can also do so with one of the face's O, as at a kink, and in a further run with one halogen. Either can give etching, which may or may not be real. Where DFT's layers of a compound film's own elements, or of Al or Zn, gather into islands, atoms also pass straight between those and the solids, which can speed etching as well as growth, though a step's values are a lone adatom's. Other atoms first have to leave theirs.", "simulation": "Our own mean-field rate equations, with 15 sites a nm² and nothing fitted to measurements, ran from the clean face for up to 100 cycles. Residues can go on building up for thousands, so even a growth that isn't marked as still changing may later fall, or stop. By-products never return, one with a metal, Si or B but no C or H leaves no faster than its vapour pressure in that functional allows (where it isn't also a reactant, and the calculated solids and 100 Pa of O2 can make it up; RPBE's is often many powers of ten above the others', and can give false etching), and the face keeps its structure. In a cycle, residues stay on top and block the face, and a solid that their chemical potentials favour is only noted. The precursor was also run by itself, on the steps that all its cycles on this face share, and once more with its metal's carbides, nitrides, oxides and phosphides free to grow and one atomic layer of the film within reach. Any carbon of its own can also become graphite, with no barrier, in a third such run, and in no other. In those three its own O, and its N except on a nitride, are crowded as its other fragments are. No other solid has a surface of its own, so the model can miss the growth of an oxide that ends a real window. The cycles ended sooner only where they repeated exactly, or were very slow to integrate. Any others are marked as still changing if their deposit varied by over 5% plus 0.005 atoms a nm² in the last 30, unless they swing. A swing's mean can depend on the time steps. Bare foreign adatoms that are under 1e-20 a site name no solid, unless the face also holds islands of them, or bare carbon chains.", "crowding": "A fragment's binding weakens as in DFT's layers of it, or of one with the same two or more atoms other than H, and steeply beyond the densest, which a small cell can make too sharp for a large ligand. Any other, and NH3, is raised by the layer's spreading pressure times its van der Waals footprint, and if it's volatile by at most its binding. Any attraction in DFT's layers is left out, unless single atoms gather into islands. A gas with a calculated vapour pressure counts as volatile above 1e-4 Pa, a sharp switch that can itself start or stop the growth. Only this cycle's own layers lend their curves, so another cycle on this face may crowd the same fragment differently. A molecule that may lie on top of the layer takes almost no room, so one that evaporates slowly can pile up past a layer. A metal complex's saddle is raised as its reactants are, and any other by the mean of its two sides. There are no hydrogen bonds between unlike species, so NH3 and H2O are hindered too much. In 5678 of our rev-vdW-DF2 calculations of a fragment or a saddle in a layer of another, made after this rule was chosen, the mean rise was 0.52 eV, and 0.80 eV by this rule, whose mean error was 0.50 eV (77% of the rises' mean size). 40% of those layers were of O, CO, Cl or F, and 75% on pure metals. A full layer can jam, since a step's products need their whole size in it, which can give a false lack of growth. Growth can be very sensitive to those sizes: making one residue 7% smaller cut one cycle's a hundredfold, and giving fragments that differ only in H their own sizes, in place of one, moved some onsets by over 200 K, in several functionals alike. The model also assumes that H crowds only H, that bare metal atoms crowd only each other, that a co-reactant's own O, N, halogen, Si, B, Al or Zn species crowd only each other (but for O beside a halide or oxide precursor), and that all the rest crowd each other. In DFT's layers those groups do crowd each other. The assumption stands in for a real layer's defects and for reactions on top of it, so the groups' amounts can add up to more than a real face holds. One further run has a single group."}, "checks_against_measurements": ["This model missed our pass mark against published processes (70% of each outcome right, and temperatures within 50 K, better than guessing their median and 75% in order). So did an earlier version, whose cases guided its changes. It ran at its own doses, on flat faces, and is fitted to no case, but wasn't built blind to any. Growth counted, self-limited or not, at any temperature that the paper tried, unless one foreign solid stayed favoured. The figures are rev-vdW-DF2's. Its new cases are too few for a pass. Of 6 processes that grew the metal, it grew it in 3, but all of those are just old cases with one more dose. In 6 that grew an oxide or a nitride, it grew no metal, but nothing else either. For 7 precursors, its temperatures of decomposition were a mean 219 K from the published ones (42% of the absolute temperature; +162 K with its sign), or 120 K (23%; +40 K) if their carbon can become graphite, against 85 K for guessing their median. Many of the published ones are only upper bounds, and one is disputed. On the old cases, which are no test of the changes, it grew the metal in 19 of the 24 that did (RPBE in 4, and rev-vdW-DF2 in 2 if every adsorbate crowds every other), and wrongly in 3 of the 11 that didn't. It was off by 78 K (16%; +58 K) in 18 lowest reported temperatures of growth, against 47 K for guessing, and by 267 K (50%; +255 K) in 8 of decomposition, or 126 K (24%; +37 K) with graphite, against 86 K. Temperatures outside 50 to 650 °C count as those ends, and without graphite 9 of the 15 precursors didn't decompose below 650 °C. Most of the processes that grew the metal burn the ligands of Ru, Rh or Ir, and none confirms the model's growth from a chloride, or of a silicide or an aluminide.", "Against the tabulated enthalpies of 26 whole reactions of 12 precursors (halides, carbonyls and RuO₄), for each molecule of precursor, the mean absolute error was 1.57 eV (47% of the mean size) in rev-vdW-DF2, 1.59 (47%) in r²SCAN+rVV10, 1.94 (57%) in optB88-vdW and 1.76 (52%) in RPBE. Every one was too far uphill in every method, so the methods' spread doesn't show this error. VASP repeated three of them in all but RPBE, and was a further 0.05 to 0.36 eV uphill (2% to 13% of the error). In rev-vdW-DF2, 93 differences between them of over 0.3 eV (5.1 on average) were 15% off, and 95% had the right sign. So rev-vdW-DF2 missed our pass mark (0.5 eV and 15%). For 3 that burn two precursors' ligands, the mean absolute error was 5.53 eV (8.9% of the mean size) in rev-vdW-DF2, 4.46 (7.1%) in r²SCAN+rVV10, 5.67 (9.1%) in optB88-vdW and 4.88 (7.8%) in RPBE. So rev-vdW-DF2 missed our pass mark (the same).", "Against 15 barriers of small molecules on Ru, Rh, Ir and NiAl, derived from measurements (three are those of functionals that match molecular beams, one of them RPBE), the mean absolute error was 0.41 eV (46% of the mean size) in rev-vdW-DF2, 0.50 (55%) in r²SCAN+rVV10, 0.35 (39%) in optB88-vdW and 0.16 (18%) in RPBE. On average rev-vdW-DF2 put the 7 from the gas 0.56 eV (77%) too low, the 5 splittings on the surface 0.29 eV (31%) too low and the 3 recombinations 0.28 eV (22%) too high. In rev-vdW-DF2, 29 differences between them of over 0.2 eV (0.87 on average) were 58% off, and 86% had the right sign. So rev-vdW-DF2 missed our pass mark (0.2 eV and 25%, with differences under 50% off and 85% right in sign). RPBE met it. Trends between faces are barely tested. No measured case had a halogen, a precursor or a large ligand, or was on Mo or a silicide.", "Against 9 binding energies of H, O and small molecules on Ru, Rh and Ir, derived from measurements, the mean absolute error was 0.33 eV (29% of the mean size) in rev-vdW-DF2, 0.49 (43%) in r²SCAN+rVV10, 0.33 (29%) in optB88-vdW and 0.29 (25%) in RPBE. In rev-vdW-DF2, all of them were too strong. RPBE's error is mostly that of NH₃ and two alkanes, which it binds too weakly or not at all. In rev-vdW-DF2, 7 differences between them of over 0.2 eV (0.61 on average) were 25% off, and 100% had the right sign. So rev-vdW-DF2 missed our pass mark (0.2 eV and 25%, with differences under 50% off and 85% right in sign). Trends between faces are barely tested. No measured case had a halogen, a precursor or a large ligand, or was on Mo or a compound."], "this_network": {"fragments": 50, "steps": {"with a saddle": 79, "with no saddle on their lowest proposed path": 2, "with an estimated top": 1}, "layers": 16}, "how_steps_are_given": "Each functional's list is the reaction energy and the barrier (electronic, in eV), and log10 of the rate constant per second at 200, 300 and 400 °C. All are for the bare face, and count from reactants that lie apart, so crowding changes them. A rate is the constant times each reactant's coverage, and a landing's is for one site at its dose's pressure. The bonds and the prefactor are rev-vdW-DF2's, and the prefactor goes with the electronic barrier at 300 °C. The lists of fastest steps rank only scissions, chosen transfers and desorption, and not additions or most other reverse steps, which may be faster.", "cycle": {"simulation": "rev-vdW-DF2's at 75 °C", "outcome": "unlimited growth", "its last cycle's balance for each Ru atom, to two figures, without traces but with side reactions, which an endless supply of gas can make huge": "0.33 Ru3(CO)12(g) + 0.12 NH3(g) → Ru(s) + 4 CO(g) + 0.17 H2(g)", "route": "One closed route along that cycle's net flows, for one unit of Ru. Others run beside it, so its net reaction needn't be the balance. On balance this route takes up no NH3.", "net": {"reaction": "1/3 Ru3(CO)12(g) → Ru(s) + 4 CO(g)", "electronic energy, and free energy at 200, 300 and 400 °C with each gas at 1 bar, in eV": {"rev-vdW-DF2": [3.2, 0.4, -0.13, -0.66], "r²SCAN+rVV10": [3.44, 0.64, 0.11, -0.41], "optB88-vdW": [3.18, 0.38, -0.15, -0.68], "RPBE": [2.75, -0.05, -0.58, -1.11]}, "agreement": "The functionals disagree on the sign at 300 °C, where they differ by up to 0.69 eV, or 285% of its mean size.", "by_other_methods": {"about": "Enthalpy at 298 K, partly from measurement. The gases and the solid's free atoms are in each method, in Gaussians, with rev-vdW-DF2's vibrations. The atoms condense by their elements' measured enthalpies of sublimation (CRC Handbook, 2000), and a compound forms from its elements in rev-vdW-DF2. It has no spin–orbit coupling, whose lowering of a heavy atom would put deposition further downhill. No rate or simulation uses it. Against the tabulated enthalpies of 12 reductions of gaseous halides and oxides by H₂, the mean absolute error was 0.46 eV (20% of the mean size) in ωB97M-V, 0.55 (23%) in ωB97M(2) and 0.35 (15%) in CCSD(T). So ωB97M-V missed our pass mark (0.5 eV and 15%). On the 26 reactions by which the slabs' methods were checked, the mean absolute error was 0.72 eV (21% of the mean size) in ωB97M-V, 0.85 (25%) in ωB97M(2) and 0.32 (9.4%) in CCSD(T). On the 3 that burn ligands, the mean absolute error was 1.68 eV (2.7% of the mean size) in ωB97M-V, 1.68 (2.7%) in ωB97M(2) and 0.32 (2.1%) in CCSD(T) (on the 1 that gave a value). No scored case had Rh or Ir.", "enthalpy_at_25_°C_eV": {"ωB97M-V": 1.38, "ωB97M(2)": 2.49}}}, "doses": [{"dose": "Ru3(CO)12", "sum": "1/3 Ru3(CO)12(g) + 4 CO* → Ru(CO)4* + 4 CO(g)", "steps": [{"step": "Ru3(CO)12(g) → 3 Ru(CO)4*", "times": "1/3", "rev-vdW-DF2": [-8.9, 0.0, 3.5, 3.4, 1.7], "r²SCAN+rVV10": [-10.4, 0.0, 3.5, 3.5, 3.3], "optB88-vdW": [-8.04, 0.0, 3.5, 3.4, 1.8], "RPBE": [-4.17, 0.0, -3.2, -6.9, -9.4]}, {"step": "CO* → CO(g)", "times": "4", "rev-vdW-DF2": [2.03, 2.03, -5.3, -1.7, 0.8], "r²SCAN+rVV10": [2.22, 2.22, -7.3, -3.4, -0.6], "optB88-vdW": [1.99, 1.99, -4.8, -1.3, 1.1], "RPBE": [1.65, 1.65, -1.2, 1.7, 3.7], "log10_prefactor": 16.2}]}, {"dose": "NH3", "sum": "Ru(CO)4* → Ru(s) + 4 CO*", "steps": [{"step": "Ru(CO)4* → Ru(CO)3* + CO*", "rev-vdW-DF2": [-0.49, 0.24, 11.0, 11.5, 11.9], "r²SCAN+rVV10": [-0.46, 0.36, 9.8, 10.5, 11.0], "optB88-vdW": [-0.59, 0.1, 12.5, 12.8, 12.9], "RPBE": [-0.72, 0.0, 13.0, 13.1, 13.1], "bonds_at_the_saddle": "Ru–O 2.75 Å", "log10_prefactor": 13.6}, {"step": "Ru(CO)3* → Ru(CO)2* + CO*", "note": "Its top isn't a converged saddle, but is held where a learned potential's was.", "rev-vdW-DF2": [-0.11, 0.21, 11.0, 11.3, 11.6], "r²SCAN+rVV10": [-0.18, 0.24, 10.7, 11.1, 11.4], "optB88-vdW": [-0.08, 0.23, 10.8, 11.2, 11.5], "RPBE": [-0.05, 0.26, 10.4, 10.9, 11.2], "log10_prefactor": 13.2}, {"step": "Ru(CO)2* → Ru(CO)* + CO*", "rev-vdW-DF2": [0.18, 0.41, 9.1, 9.9, 10.5], "r²SCAN+rVV10": [0.25, 0.51, 8.0, 9.0, 9.7], "optB88-vdW": [0.07, 0.33, 10.0, 10.6, 11.1], "RPBE": [-0.23, 0.13, 12.1, 12.4, 12.6], "bonds_at_the_saddle": "Ru–O 3.27 Å", "log10_prefactor": 13.5}, {"step": "Ru(CO)* → Ru* + CO*", "rev-vdW-DF2": [-0.19, 0.27, 10.0, 10.5, 10.9], "r²SCAN+rVV10": [-0.21, 0.27, 9.9, 10.5, 10.8], "optB88-vdW": [-0.22, 0.26, 10.1, 10.5, 10.9], "RPBE": [-0.22, 0.31, 9.6, 10.2, 10.6], "bonds_at_the_saddle": "Ru–C 2.84 Å", "log10_prefactor": 12.9}, {"step": "Ru* → Ru(s)", "reaction_energy_eV": {"rev-vdW-DF2": -1.34, "r²SCAN+rVV10": -1.37, "optB88-vdW": -1.26, "RPBE": -1.24}}]}]}, "competing_reactions": {"fastest_steps_of_each_reactant_and_ligand": {"Ru(CO)4*": [{"step": "Ru(CO)4* → Ru(CO)3* + CO*", "values": "as above"}, {"step": "Ru(CO)4* → Ru(CO)4(g)", "rev-vdW-DF2": [4.19, 4.19, -25.0, -17.3, -11.9], "r²SCAN+rVV10": [4.85, 4.85, -32.2, -23.2, -16.9], "optB88-vdW": [3.91, 3.91, -22.1, -14.8, -9.8], "RPBE": [2.11, 2.11, -3.0, 1.0, 3.7], "log10_prefactor": 19.5}], "NH3*": [{"step": "NH3* → NH3(g)", "rev-vdW-DF2": [1.19, 1.19, 3.7, 5.6, 7.0], "r²SCAN+rVV10": [1.3, 1.3, 2.4, 4.6, 6.1], "optB88-vdW": [1.17, 1.17, 3.9, 5.8, 7.2], "RPBE": [0.64, 0.64, 9.5, 10.4, 11.1], "log10_prefactor": 16.1}, {"step": "NH3* + O* → NH2* + OH*", "rev-vdW-DF2": [0.55, 1.15, 1.0, 3.0, 4.4], "r²SCAN+rVV10": [0.57, 1.22, 0.3, 2.4, 3.9], "optB88-vdW": [0.58, 1.14, 1.1, 3.1, 4.5], "RPBE": [0.66, 1.13, 1.2, 3.2, 4.6], "bonds_at_the_saddle": "N–H 2.07 Å, H–O 0.99 Å", "log10_prefactor": 13.1}, {"step": "NH3* → NH2* + H*", "rev-vdW-DF2": [-0.18, 1.21, 1.0, 3.0, 4.4], "r²SCAN+rVV10": [-0.24, 1.24, 0.7, 2.8, 4.2], "optB88-vdW": [-0.12, 1.27, 0.4, 2.5, 3.9], "RPBE": [-0.01, 1.36, -0.6, 1.7, 3.2], "bonds_at_the_saddle": "N–H 1.42 Å", "log10_prefactor": 13.7}], "CO*": [{"step": "CO* → CO(g)", "values": "as above"}, {"step": "CO* → C* + O*", "rev-vdW-DF2": [-0.25, 2.03, -8.7, -5.1, -2.5], "r²SCAN+rVV10": [-0.44, 2.07, -9.1, -5.4, -2.8], "optB88-vdW": [-0.18, 2.13, -9.8, -5.9, -3.2], "RPBE": [0.21, 2.42, -12.9, -8.5, -5.4], "bonds_at_the_saddle": "C–O 1.77 Å", "log10_prefactor": 12.8}]}, "the_precursor_alone": {"about": "One dose and purge of the precursor on the clean face at 400 °C, in rev-vdW-DF2's simulation.", "gases_given_off_less_taken_up_per_nm2": {"CO(g)": 560000, "Ru(CO)4(g)": -140000, "Ru3(CO)12(g)": -1600}, "left_on_each_nm2": {}, "one_of_its_routes": "Ru(CO)4(g) → Ru(s) + 4 CO(g)", "steps": [{"step": "Ru(CO)4(g) → Ru(CO)4*", "rev-vdW-DF2": [-4.19, 0.0, 0.7, 2.8, 3.7], "r²SCAN+rVV10": [-4.85, 0.0, -1.1, 1.3, 2.9], "optB88-vdW": [-3.91, 0.0, 0.6, 2.7, 3.7], "RPBE": [-2.11, 0.0, 3.7, 3.7, 3.7]}, {"step": "Ru(CO)4* → Ru(CO)3* + CO*", "values": "as above"}, {"step": "Ru(CO)3* → Ru(CO)2* + CO*", "values": "as above"}, {"step": "Ru(CO)2* → Ru(CO)* + CO*", "values": "as above"}, {"step": "Ru(CO)* → Ru* + CO*", "values": "as above"}, {"step": "CO* → CO(g)", "times": "4", "values": "as above"}, {"step": "Ru* → Ru(s)", "values": "as above"}]}, "by_thermodynamics": {"about": "Each reactant's most favourable overall reaction by itself or with the film, whatever its rate, among the calculated solids and this network's gases, by rev-vdW-DF2's free energy at 300 °C.", "Ru3(CO)12": {"reaction": "Ru3(CO)12(g) → 3 Ru(s) + 6 C(s) + 6 CO2(g)", "electronic energy, and free energy at 200, 300 and 400 °C with each gas at 1 bar, in eV": {"rev-vdW-DF2": [-5.62, -7.98, -8.47, -8.93], "r²SCAN+rVV10": [-5.62, -7.99, -8.47, -8.94], "optB88-vdW": [-5.04, -7.4, -7.89, -8.35], "RPBE": [-4.58, -6.95, -7.43, -7.9]}, "agreement": "The functionals agree on the sign at 300 °C, where they differ by up to 1.04 eV, or 13% of its mean size."}, "NH3": {"reaction": "NH3(g) → 3/2 H2(g) + 1/2 N2(g)", "electronic energy, and free energy at 200, 300 and 400 °C with each gas at 1 bar, in eV": {"rev-vdW-DF2": [0.84, -0.01, -0.12, -0.24], "r²SCAN+rVV10": [0.99, 0.14, 0.03, -0.09], "optB88-vdW": [0.77, -0.08, -0.19, -0.31], "RPBE": [0.8, -0.05, -0.16, -0.28]}, "agreement": "The functionals disagree on the sign at 300 °C, where they differ by up to 0.22 eV, or 176% of its mean size."}}, "decomposition_in_the_gas": {"method": "Single points in Gaussian bases in our DFT code, on PBE0-D3(BJ) structures, for the single steps that a search with the learned potential OrbMol-v2 found likeliest. Saddles have transition-state theory's rates, and bonds that break without one a ceiling, from rejoining at every collision. The rates are for 10 Pa of the vapour in 100 Pa of N2, and are forward ones alone, so less is lost where the products rejoin. Surfaces, chains and routes of several steps aren't counted, and can be far faster. Against 5 measured rates of silanes' and aluminium alkyls' eliminations at high pressure, the rates were off by a mean factor of 18.1 in ωB97M-V, 19.8 in PBE0-D3(BJ) and 86.0 in r²SCAN-D4. As free-energy barriers, in ωB97M-V, 8 differences between them of over 0.2 eV (0.68 on average) were 29% off, and 100% had the right sign. So ωB97M-V missed our pass mark (tenfold, with differences under 50% off and 85% right in sign). No transition metal's rate was checked, nor the slowing at low pressure. These rates aren't in the simulation.", "Ru3(CO)12": {"fastest_at_400_°C": "Ru(CO)4 → Ru(CO)3 + CO", "log10 of a ceiling on the calculated channels' forward rate per second at 200, 300 and 400 °C": {"ωB97M-V": [-1.8, 1.8, 3.9], "PBE0-D3(BJ)": [0.5, 3.7, 4.4], "r²SCAN-D4": [1.1, 4.1, 5.3], "ωB97M(2)": [-1.0, 2.4, 4.8]}, "notes_on_the_results": {"doubts": ["The splitting of Ru3(CO)12 isn't counted as decomposition. In ωB97M-V, under 0.1% of the formula units in 10 Pa are single Ru(CO)4 at 100 °C, and 94.7% at 400 °C. The total lacks their reactions with each other, and the oligomers' own channels, but for a neutral ligand's loss."]}}, "NH3": {"fastest_at_400_°C": "NH3 → NH2 + H", "log10 of a ceiling on the calculated channels' forward rate per second at 200, 300 and 400 °C": {"ωB97M-V": [-38.2, -29.6, -23.6], "PBE0-D3(BJ)": [-36.8, -28.6, -22.7], "r²SCAN-D4": [-36.3, -28.1, -22.3], "ωB97M(2)": [-38.4, -29.8, -23.8], "CCSD(T)": [-37.9, -29.4, -23.5]}}}}, "simulated_growth": {"about": "Simulated every 25 °C. Growth is the metal's atoms a nm² in the last cycle, and counts from 0.15. It's unlimited, as in chemical vapour deposition, if it's over 30 or if a dose of the precursor by itself still deposits over a quarter as much after 200 to 1,900 s of it, on the shared steps, which lack any traps or routes that this cycle's add. That deposit may then still be changing, by tenfold or more. What one reactant deposits otherwise is named at about that share, and etching is a net loss of the metal. Such rates assume an endless supply of gas. Self-limited growth needn't be saturated, since the cycle may clear the residues that stop a reactant by itself. A window is where growth is self-limited, the metal's share of the deposit is within 9 at.% of the film's, the precursor doesn't go on depositing with its residues, and no foreign solid is named. One is named only if it's favoured at the end of every dose (in unlimited growth, of the precursor's), among the elements and the incomplete set of compounds, nearly all binary, that were calculated. The face also has to hold over one atom a nm² of each of its foreign elements, even if only in whole ligands, so a solid may be favoured within a window too. Of several, the one that gains most for each of its atoms is named, though another may be more stable. All four functionals put every checked deposition from a halide, a carbonyl or RuO4 too far uphill, by about half of its enthalpy's mean size, so a lack of growth, or etching, may be false even where they agree.", "doubt": "The precursor's carbon has no sink in the model's main runs, so any that stays shuts the face, and limits the growth by assumption. A lack of deposition by the precursor alone, or a window's upper end, is therefore no sign that it's stable. In the other limit, if its carbon can also become graphite with no barrier, which may be too easy, the precursor alone first goes on depositing at 100 °C in rev-vdW-DF2. Only bare C atoms and chains become graphite, so any other fragments can jam the face, and delay that by over 100 K.", "rev-vdW-DF2": {"outcomes": {"50 °C": "no growth of Ru", "75 to 250 °C": "unlimited growth", "275 to 300 °C": "unlimited growth, with solid C favoured", "325 to 350 °C": "unlimited growth", "375 to 650 °C": "unlimited growth, with solid C favoured"}, "°C": [100, 150, 200, 250, 300, 350, 400], "Ru in a cycle": [1.7, 39, 1200, 18000, 160000, 190000, 140000], "Ru from the precursor alone, with no sink for its carbon": [1.7, 39, 1200, 18000, 160000, 190000, 140000], "Ru from the precursor alone, if its residues can form solids, and its carbon graphite, with no barrier": [1.7, 39, 1200, 18000, 160000, 190000, 140000], "C left in broken ligands by its first dose": [0, 0, 0, 0, 0, 0, 0], "at_50_°C_where_the_cycles_give_no_growth": {"left_on_each_nm2": {"CO*": 5.3, "NH3*": 4.8, "Ru(CO)4*": 1.8, "H*": 1.0}, "most_limiting_step": "CO* → CO(g), in the dose and purge of Ru3(CO)12. Its barrier on the bare face is 2.03 eV. Made ten times faster both ways, it raises the growth a few cycles later from 0.013 to 0.066, the most of 9 tried that pile up no residue. Over the last 20 of 200 more cycles the mean growth is 0.079 with that haste, and 0.013 without."}}, "r²SCAN+rVV10": {"outcomes": {"50 to 100 °C": "no growth of Ru", "125 to 275 °C": "unlimited growth", "300 to 650 °C": "unlimited growth, with solid C favoured"}, "°C": [100, 150, 200, 250, 300, 350, 400], "Ru in a cycle": [0.15, 4.5, 86, 1800, 22000, 170000, 220000], "Ru from the precursor alone, with no sink for its carbon": [0.059, 4.5, 86, 1800, 22000, 170000, 220000], "Ru from the precursor alone, if its residues can form solids, and its carbon graphite, with no barrier": [0.059, 4.5, 86, 1800, 22000, 170000, 220000], "C left in broken ligands by its first dose": [0, 0, 0, 0, 0, 0, 0.009], "at_100_°C_where_the_cycles_give_no_growth": {"left_on_each_nm2": {"N*": 5.2, "H*": 4.0, "Ru(CO)4*": 2.9, "NH*": 2.3}, "most_limiting_step": "CO* → CO(g), in the dose and purge of Ru3(CO)12. Its barrier on the bare face is 2.22 eV. Made ten times faster both ways, it raises the growth a few cycles later from 0.15 to 1, the most of 7 tried that pile up no residue. Over the last 20 of 200 more cycles the mean growth is 1 with that haste, and 0.15 without."}}, "optB88-vdW": {"outcomes": {"50 °C": "no growth of Ru", "75 to 450 °C": "unlimited growth", "475 to 650 °C": "unlimited growth, with solid C favoured"}, "°C": [100, 150, 200, 250, 300, 350, 400], "Ru in a cycle": [2.2, 130, 3200, 42000, 250000, 200000, 140000], "Ru from the precursor alone, with no sink for its carbon": [2.2, 130, 3200, 42000, 250000, 200000, 140000], "Ru from the precursor alone, if its residues can form solids, and its carbon graphite, with no barrier": [2.2, 130, 3200, 42000, 250000, 200000, 140000], "C left in broken ligands by its first dose": [0, 0, 0, 0, 0, 0, 0], "at_50_°C_where_the_cycles_give_no_growth": {"left_on_each_nm2": {"CO*": 12, "NH3*": 4.3, "H*": 0.13}, "most_limiting_step": "CO* → CO(g), in the dose and purge of Ru3(CO)12. Its barrier on the bare face is 1.99 eV. Made ten times faster both ways, it raises the growth a few cycles later from 0.038 to 0.22, the most of 3 tried that pile up no residue. Over the last 20 of 200 more cycles the mean growth is 0.22 with that haste, and 0.038 without."}}, "RPBE": {"outcomes": {"50 to 650 °C": "unlimited growth"}, "°C": [100, 150, 200, 250, 300, 350, 400], "Ru in a cycle": [1200, 21000, 140000, 160000, 150000, 140000, 140000], "Ru from the precursor alone, with no sink for its carbon": [1200, 21000, 140000, 160000, 150000, 140000, 140000], "Ru from the precursor alone, if its residues can form solids, and its carbon graphite, with no barrier": [1200, 21000, 140000, 160000, 150000, 140000, 140000], "C left in broken ligands by its first dose": [0, 0, 0, 0, 0, 0, 0]}, "rev-vdW-DF2, if every adsorbate crowds every other": {"50 °C": "no growth of Ru", "75 to 650 °C": "unlimited growth"}}, "one_simulated_cycle": {"about": "Cycle 100 of rev-vdW-DF2's simulation at 75 °C, on each nm². Only the largest amounts are given.", "doses": [{"dose": "Ru3(CO)12", "gases_given_off_less_taken_up": {"CO(g)": 1.4, "Ru3(CO)12(g)": -0.12, "H2(g)": 0.021}, "left_after_its_purge": {"CO*": 11, "N*": 4.8, "H*": 3.9, "NH*": 0.31, "Ru(CO)4*": 0.3}}, {"dose": "NH3", "gases_given_off_less_taken_up": {"CO(g)": 0.047, "NH3(g)": -0.044, "H2(g)": 0.042}, "left_after_its_purge": {"CO*": 12, "N*": 4.8, "H*": 3.9, "NH*": 0.36}}], "atoms_still_piling_up_in_each_cycle": {"N": 0.044, "H": 0.008}}, "simulated_window_up_to_400_°C": {"rev-vdW-DF2": "none", "r²SCAN+rVV10": "none", "optB88-vdW": "none", "RPBE": "none", "agreement": "No functional has one.", "rev-vdW-DF2, if every adsorbate crowds every other": "none"}}